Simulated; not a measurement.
{"formula": "SrTiO3", "space_group": "Pm-3m", "property": "a dopant's or impurity's charge states, levels and formation energy", "of": {"defect": "W on Sr's site"}, "series": ["Guests on Sr's site in SrTiO3 (Pm-3m)", "W on Sr's site in different crystals"], "results": {"r²SCAN": {"method": {"name": "r²SCAN supercell at one k-point, searched from several starting structures in PBEsol, corrected for its size, and set against HSE06's band edges, with the energies of the states that are stable or nearly so from a larger supercell of 130 atoms", "program": "VASP 6.6.1 for the supercells and the alignment of the band edges, and our DFT code for the host's permittivities, gap in HSE06 and competing phases, with our own scripts for the search, the relaxations and the size correction", "known_error": "As it's run here, against 33 measured levels of 4d and 5d metals on a site (21 in Si or Ge), this method was 0.18 eV off on average, or 14% of the gap (35% at worst), and mostly too high, where guessing mid-gap is 26% off. Any that it didn't find in the gap (5) count as at its edge. That passed our mark. The tests of the method as it's run here weren't blind: the calculation, and our rules for which values count, were refined after results on those cases had been seen, though nothing was fitted to them. Formation energies were checked only for 8 interstitial 3d metals in Si, and were 0.43 eV (16%) from measured ones on average, and mostly too low.", "formation_energies": "They are VASP's, all lowered by 0.51 eV, which is our DFT code's difference from it on single points at a charge of +4, each with its own elements. That is because VASP's PAW files here are lighter. At a charge of +3 the shifted energy still lies about 0.17 eV below our DFT code's. The codes' difference can change with the guest's valence and bonds, so at another charge most of that shift may not apply."}, "values": {"host_band_gap_in_HSE06_eV": 3.33, "stable_charges": [4, 3, 2, 1], "further_charges_may_be_stable": true, "transition_levels": [{"charges": "+4/+3", "rests_on": "the carrier's orbital in the distorted cell without it, which avoids self-interaction", "above_valence_band_eV": 2.58, "below_conduction_band_eV": 0.75, "kind": "electron localised at the defect"}, {"charges": "+3/+2", "above_valence_band_eV": null, "below_conduction_band_eV": null}, {"charges": "+2/+1", "above_valence_band_eV": null, "below_conduction_band_eV": null}], "formation_energy_with_fermi_level_at_valence_band_top_eV": {"+4": -8.87, "+3": -6.29, "+2": -3.37, "+1": null}, "formation_energy_with_fermi_level_in_mid_gap_eV": -2.2, "growth_for_these_energies": {"favours_the_defect": "most", "chemical_potentials_from_elements_at_0_K_eV": {"W": 0.0, "Sr": -3.9}, "in_equilibrium_with": ["elemental W", "solid SrWO₄ from the Materials Project", "solid TiO₂ from the Materials Project"]}, "unpaired_electrons": {"+4": 0, "+3": 1, "+2": 2}, "capture_of_a_carrier": {"charge_before": 3, "captures": "hole", "zero_phonon_line_eV": 2.58, "relaxation_energy_eV": 0.81, "mean_phonon_energy_meV": 68, "huang_rhys_factor": 11.9, "classical_barrier_to_nonradiative_capture_eV": 0.96, "emission_peak_if_radiative_eV": 1.76, "emission_width_at_300_K_eV": 0.6}}, "bader_charges": {"method": "Bader's partition of r²SCAN's density in our DFT code, on VASP's structures and spins, in units of e. They are usually much smaller than formal charges.", "by_the_cell's_charge": {"+4": {"guest": 3.1, "atom_that_it_replaces": 1.63, "nearest_neighbours": [{"element": "O", "count": 5, "mean_charge": -1.2, "in_the_perfect_crystal": -1.32}]}, "+2": {"guest": 2.36, "atom_that_it_replaces": 1.63, "nearest_neighbours": [{"element": "O", "count": 6, "mean_charge": -1.29, "in_the_perfect_crystal": -1.32}]}}}, "second_code": {"method": "Our DFT code repeated the stable states in r²SCAN as single points on VASP's structures and spins, with its own PAW files and its own energies of the elements. It then searched each for a lower electronic state, with the spin free and the atoms held. The structures, the band edges, any change in a larger supercell and any hydrogen-like estimate are taken from the first calculation, so those aren't checked. For a localised carrier only the closed shell at its structure was repeated, since its energy is taken from that.", "levels_above_valence_band": {"(+4/+3)": {"VASP_eV": 2.58, "dft_eV": 2.75, "difference_as_percent_of_the_gap": 5.1}}, "formation_energy_from_the_elements_in_mid_gap": {"dft_eV": 1.7, "difference_as_percent": -22.9}, "search_by_charge": {"+4": "It found no state more than 0.05 eV lower.", "+2": "It found no state more than 0.05 eV lower."}}}, "HSE06": {"method": {"name": "HSE06 supercell at one k-point, with the atoms relaxed from where r²SCAN left them after a search in PBEsol, and corrected for its size, with r²SCAN's changes of energy in a larger supercell of 130 atoms", "program": "Our DFT code, after the semilocal runs in VASP 6.6.1, with our own scripts for the search, the relaxations and the size correction", "known_error": "As it's run here, against 33 measured levels of 4d and 5d metals on a site (21 in Si or Ge), this method was 0.12 eV off on average, or 10% of the gap (32% at worst), and mostly too high, where guessing mid-gap is 26% off. Any that it didn't find in the gap (6) count as at its edge. That passed our mark. The tests of the method as it's run here weren't blind: the calculation, and our rules for which values count, were refined after results on those cases had been seen, though nothing was fitted to them."}, "values": {"host_band_gap_eV": 3.33, "stable_charges": null, "transition_levels": [{"charges": "+4/+2", "above_valence_band_eV": 2.83, "below_conduction_band_eV": 0.5}, {"charges": "+2/+1", "above_valence_band_eV": null, "below_conduction_band_eV": null}, {"charges": "+1/0", "above_valence_band_eV": null, "below_conduction_band_eV": null}]}}, "DD-RSH-CAM": {"method": {"name": "DD-RSH-CAM supercell at one k-point, with the atoms relaxed from where r²SCAN left them after a search in PBEsol, and corrected for its size, with r²SCAN's changes of energy in a larger supercell of 130 atoms", "program": "Our DFT code, after the semilocal runs in VASP 6.6.1, with our own scripts for the search, the relaxations and the size correction", "known_error": "As it's run here, against 31 measured levels of 4d and 5d metals on a site (21 in Si or Ge), this method was 0.17 eV off on average, or 13% of the gap (32% at worst), and mostly too high, where guessing mid-gap is 25% off. Any that it didn't find in the gap (6) count as at its edge. That passed our mark. It gave no value for 2 more. The tests of the method as it's run here weren't blind: the calculation, and our rules for which values count, were refined after results on those cases had been seen, though nothing was fitted to them."}, "values": {"host_band_gap_eV": 4.27, "stable_charges": null, "transition_levels": [{"charges": "+4/+2", "above_valence_band_eV": 3.2, "below_conduction_band_eV": 1.07}, {"charges": "+2/+1", "above_valence_band_eV": null, "below_conduction_band_eV": null}, {"charges": "+1/0", "above_valence_band_eV": null, "below_conduction_band_eV": null}]}}}, "formation_energy_from_the_elements_in_mid_gap": {"about": "The guest comes from its element at 0 K, and any atom that it replaces returns to its own, so no compound limits their chemical potentials. The Fermi level is in the middle of HSE06's gap, and each method has its own lowest charge there. The elements have r²SCAN's structures and magnetic orders in each method, but for weak moments and moves worth under 0.05 eV, and any change that r²SCAN found in a larger supercell is added in each. Unless it's noted otherwise, the r²SCAN and rev-vdW-DF2 values are VASP's, shifted by our DFT code's difference from it on single points in r²SCAN. The HSE06 value comes from the same code and supercells as its levels, with no dispersion forces. The rev-vdW-DF2 value comes from single points in VASP on r²SCAN's structures and spins, at each charge within 0.5 eV of the lowest in r²SCAN. HSE06's and rev-vdW-DF2's formation energies haven't been checked against measurements. HSE06's value rests on elemental W, and a hybrid is poorly suited to a metal with partly filled d bands. The shift of VASP's values is 0.51 eV downwards.", "r²SCAN": {"program": "VASP, shifted towards our DFT code", "charge": 4, "energy_eV": 1.7}, "HSE06": {"program": "our DFT code", "charge": 4, "energy_eV": 1.51, "by_charge_with_fermi_level_at_valence_band_top_eV": {"+4": -5.15, "+2": 0.51}}, "rev-vdW-DF2": {"program": "VASP, shifted towards our DFT code", "charge": 4, "energy_eV": 1.78}, "agreement": {"on_the_sign": "they agree", "spread_eV": 0.27, "spread_as_percent_of_the_mean_size": 16}}, "explaining_quantities": {"about": "These are for the first supercell, and the charges that came out stable, except those whose energy is only an estimate. Each functional relaxes from the last one's structure, and stops once it's predicted to gain under 8 meV more (16 in r²SCAN, after its first step), so distances may be a few hundredths of an Å off its own minimum, or still the last one's. One k-point can split bonds that should be equal, by as much as 6% for a soft centre in a narrow gap, and so a splitting of that size doesn't show a real distortion. A guest's move off its site may be false too. Orbitals are Kohn–Sham ones at the supercell's one k-point, which misses the band edges, and count from that functional's own valence-band top with no correction for the cell's charge, so they aren't transition levels. The nearest atoms needn't all be bonded.", "host_band_edges_on_r²SCAN's_structure_with_the_mean_potentials_aligned": {"r²SCAN": {"valence_band_top_eV": 0.0, "conduction_band_bottom_eV": 2.24}, "HSE06": {"valence_band_top_eV": -0.7, "conduction_band_bottom_eV": 2.63}}, "r²SCAN": {"moments_and_shares": "within VASP's atomic spheres", "nearest_atoms_of_the_replaced_atom_Å": {"O": [2.76, 2.76, 2.76, 2.76, 2.76, 2.76, 2.76, 2.76, 2.76, 2.76, 2.76, 2.76]}, "by_charge": {"+4": {"nearest_atoms_Å": {"O": [1.74, 1.95, 1.95, 1.95, 1.97, 2.28, 3.12, 3.12, 3.39, 3.41], "Ti": [2.98, 2.99]}, "guest_off_its_site_Å": 0.73, "largest_move_of_a_host_atom_Å": 1.75, "the_cell's_moment_μB": 0, "highest_filled_orbital": {"eV": -0.37, "percent_on_the_guest": 0}, "lowest_empty_orbital": {"eV": 2.43, "percent_on_the_guest": 47}}, "+3": {"nearest_atoms_Å": {"O": [1.75, 2.03, 2.04, 2.04, 2.05, 2.29, 3.08, 3.08, 3.37, 3.38], "Ti": [3.0, 3.01]}, "guest_off_its_site_Å": 0.67, "largest_move_of_a_host_atom_Å": 1.69, "percent_of_the_trapped_carrier_on_the_guest": 73}, "+2": {"nearest_atoms_Å": {"O": [1.99, 2.05, 2.12, 2.13, 2.13, 2.14, 3.33], "Ti": [2.88, 2.89, 3.26, 3.27], "Sr": [3.2]}, "guest_off_its_site_Å": 0.95, "largest_move_of_a_host_atom_Å": 0.61, "the_cell's_moment_μB": 2, "moment_on_the_guest_μB": 1.61, "highest_filled_orbital": {"eV": 1.68, "percent_on_the_guest": 72}, "lowest_empty_orbital": {"eV": 2.64, "percent_on_the_guest": 1}}}}, "HSE06": {"moments_and_shares": "Hirshfeld's and Voronoi's, in our DFT code", "nearest_atoms_of_the_replaced_atom_Å": {"O": [2.76, 2.76, 2.76, 2.76, 2.76, 2.76, 2.76, 2.76, 2.76, 2.76, 2.76, 2.76]}, "by_charge": {"+4": {"is_settled": false, "nearest_atoms_Å": {"O": [1.72, 1.94, 1.94, 1.94, 1.96, 2.26, 3.14, 3.15, 3.41, 3.43], "Ti": [2.99, 3.0]}, "guest_off_its_site_Å": 0.76, "largest_move_of_a_host_atom_Å": 1.8, "the_cell's_moment_μB": 0, "highest_filled_orbital": {"eV": -0.37, "percent_on_the_guest": 0}, "lowest_empty_orbital": {"eV": 3.73, "percent_on_the_guest": 19}}, "+2": {"is_settled": false, "nearest_atoms_Å": {"O": [1.97, 2.04, 2.1, 2.1, 2.13, 2.13, 3.33], "Ti": [2.91, 2.91, 3.26, 3.28], "Sr": [3.22]}, "guest_off_its_site_Å": 0.94, "largest_move_of_a_host_atom_Å": 0.6, "the_cell's_moment_μB": 2, "moment_on_the_guest_μB": 1.53, "highest_filled_orbital": {"eV": 2.0, "percent_on_the_guest": 62}, "lowest_empty_orbital": {"eV": 3.85, "percent_on_the_guest": 0}}}}, "DD-RSH-CAM": {"moments_and_shares": "Hirshfeld's and Voronoi's, in our DFT code", "nearest_atoms_of_the_replaced_atom_Å": {"O": [2.76, 2.76, 2.76, 2.76, 2.76, 2.76, 2.76, 2.76, 2.76, 2.76, 2.76, 2.76]}, "by_charge": {"+4": {"is_settled": false, "nearest_atoms_Å": {"O": [1.71, 1.94, 1.94, 1.94, 1.96, 2.25, 3.13, 3.14, 3.41, 3.43], "Ti": [2.99, 2.99]}, "guest_off_its_site_Å": 0.77, "largest_move_of_a_host_atom_Å": 1.82, "the_cell's_moment_μB": 0, "highest_filled_orbital": {"eV": -0.35, "percent_on_the_guest": 0}, "lowest_empty_orbital": {"eV": 4.57, "percent_on_the_guest": 36}}, "+2": {"is_settled": false, "nearest_atoms_Å": {"O": [1.97, 2.05, 2.1, 2.1, 2.15, 2.15, 3.31], "Ti": [2.91, 2.92, 3.26, 3.28], "Sr": [3.22]}, "guest_off_its_site_Å": 0.94, "largest_move_of_a_host_atom_Å": 0.57, "the_cell's_moment_μB": 2, "moment_on_the_guest_μB": 1.58, "highest_filled_orbital": {"eV": 1.86, "percent_on_the_guest": 64}, "lowest_empty_orbital": {"eV": 4.79, "percent_on_the_guest": 1}}}}}, "structure": {"host": {"relaxed_in": "r²SCAN", "relaxed_by": "our DFT code", "cell": {"a": 3.907}, "sites": [["Sr", "1a", 0, 0, 0], ["Ti", "1b", 0.5, 0.5, 0.5], ["O", "3c", 0, 0.5, 0.5]], "starting_structure": "a measured one from the Crystallography Open Database"}, "defect_in_r²SCAN": {"supercell_vectors_Å": [[3.907, 7.813, 3.907], [3.907, 3.907, -7.813], [-3.907, 7.813, -3.907]], "the_16_nearest_atoms_from_the_guest_by_charge_Å": {"+4": [["O", -0.01, 1.24, -1.22], ["O", -1.42, -1.22, -0.54], ["O", 1.41, 0.54, 1.23], ["O", 1.41, -1.23, -0.54], ["O", -1.44, 0.53, 1.24], ["O", 0.01, -1.62, 1.6], ["Ti", 1.98, -1.59, 1.56], ["Ti", -2.02, -1.55, 1.56], ["O", -0.01, -1.36, -2.8], ["O", -0.02, 2.79, 1.4], ["O", 2.16, 0.54, -2.55], ["O", 2.16, 2.59, -0.49], ["O", -2.17, 2.58, -0.53], ["O", -2.19, 0.52, -2.57], ["Sr", -0.02, 0.52, 3.42], ["Sr", -0.03, -3.43, -0.54]], "+3": [["O", -0.01, 1.25, -1.22], ["O", 1.49, 0.49, 1.29], ["O", -1.5, -1.29, -0.49], ["O", 1.5, -1.29, -0.5], ["O", -1.52, 0.48, 1.29], ["O", 0.0, -1.63, 1.62], ["Ti", 1.99, -1.6, 1.58], ["Ti", -2.02, -1.57, 1.58], ["O", -0.02, 2.72, 1.44], ["O", -0.01, -1.42, -2.74], ["O", 2.17, 0.5, -2.53], ["O", -2.2, 0.47, -2.52], ["O", -2.19, 2.54, -0.48], ["O", 2.2, 2.55, -0.45], ["Ti", -1.87, -1.46, -2.49], ["Sr", -0.01, 0.48, 3.43]], "+2": [["O", 0.0, 1.31, 1.51], ["O", 0.01, 0.58, -1.96], ["O", -1.45, -0.86, 1.28], ["O", 1.43, -0.87, 1.31], ["O", 1.86, 0.98, -0.35], ["O", -1.84, 1.03, -0.35], ["Ti", -2.07, 1.14, 1.66], ["Ti", 2.06, 1.16, 1.67], ["Sr", -0.02, 3.18, -0.36], ["Ti", -2.0, 1.09, -2.34], ["Ti", 1.98, 1.12, -2.35], ["O", -2.2, -0.92, -2.33], ["O", 2.2, -0.92, -2.4], ["O", -0.01, -3.16, 1.63], ["O", 2.0, -2.92, -0.39], ["O", 0.0, -2.7, -2.36]]}}}, "notes": {"on all the methods": ["The perfect crystal gains by a distortion that a defect or a carrier set off in another calculation, so it is probably unstable at 0 K. These numbers count from the undistorted form, and a state whose cell has taken up that distortion comes out too low.", "Charges from +4 to +2 were calculated, in a supercell of 60 atoms whose images lie 9.6 Å apart. There, at one mean-value k-point, away from Γ, VASP relaxed 53 defect structures with PBEsol, and then, with r²SCAN, the best at each charge that the defect held. A relaxation stops, often at its first step in the second functional, once it is predicted to gain under 4 meV more in the first or 8 meV in the second (16 after its first step), and that gain is counted. One that runs out of steps may have up to 50 meV left. The size correction (after Kumagai and Oba) uses a static permittivity taken as over 200. In our DFT code's perturbation theory with r²SCAN a polar vibration is imaginary, at 91i cm⁻¹, so the crystal has no static permittivity of its own, and that vibration is taken as real and very soft. Of the structures in PBEsol, 36 began from random distortions, at charges of +4, +3 and +2, and one of these came to no usable end. Where PBEsol left other forms near the best there, the lowest few were relaxed in r²SCAN too. That stage, with its finds carried to nearby charges, lowered the first supercell's own state by 0.84 eV at +4.", "Only the nearest neighbours are listed, so longer bonds may be left out.", "Every value leaves out spin–orbit coupling, which in r²SCAN narrows the host's gap by 0.02 eV (1%). It is strong in the 5d shell of W, so any level or spin that involves that shell is less sure.", "The host was relaxed with its symmetry kept. On a coarser k-mesh that both codes took, VASP's gap with the supercell's PAW files differs from our DFT code's in HSE06 by −0.077 eV (−2.3%), and in DD-RSH-CAM by −0.089 eV (−2.1%). The conduction-band bottom is set by our DFT code's gap, so depths below it from VASP's cells would change by as much against VASP's own.", "DD-RSH-CAM's share of exact exchange comes from the electronic permittivity in r²SCAN, and wasn't made self-consistent. Fitted to the screening in the random-phase approximation on r²SCAN's bands, its inverse range is 1.43 Å⁻¹.", "The search can still miss a lower structure. In 91 settled defects of a random sample, twelve further random starting structures at each charge that they held lowered the least energy at some Fermi level by over 0.1 eV in 11, in r²SCAN's first supercell. The median of those falls was 0.4 eV (17% of the gap), and the largest 1.9 eV. Counting unstable charges too, 27 of 424 states fell by over 0.1 eV. This record's values include no such further random structures.", "To scale any error here, 0.1 eV is 3% of this crystal's gap in HSE06. The tests and other runs of ours that the methods' notes cite mostly used earlier builds of the programs."], "on r²SCAN": ["Aligned by the mean electrostatic potential, HSE06's valence-band top lies 0.70 eV below r²SCAN's, and its conduction-band bottom 0.39 eV above r²SCAN's, whose gap is 2.24 eV with the supercell's settings. Unless it is said below, a deep level stays put while those edges move, so its depth changes by that edge's shift.", "With r²SCAN, VASP also relaxed the states that are stable or nearly so in a larger supercell, of 130 atoms whose images lie 12.4 Å apart, and corrected them likewise. That changed their energies by −0.07 eV at +4, −0.19 eV at +3 with the electron trapped and −0.19 eV at +2. The results include those changes, while the structures are the first cell's. Any other charge takes the change of the nearest one that was repeated without a trapped carrier. Counting from the valence-band top, the first cell alone gave (+4/+3) at 2.69 eV; (+3/+2) unsettled at 2.92 eV; (+2/+1) not settled; (+1/0) not settled. A still larger cell might move (+4/+3) by up to as much again, either way.", "At the level (+4/+3) the electron is localised on a single W (one with 6 O neighbours). Its energy is taken from the orbital that it fills, in the distorted cell with that orbital empty, since r²SCAN would spread it out, and moves with the conduction-band bottom from r²SCAN to HSE06. The level (+3/+2) isn't settled, since if the localised electron comes out too deep, it comes out too near the conduction band. The crossing (+4/+2) doesn't depend on that, and lies 2.75 eV above the valence-band top. The level (+2/+1) isn't given: a further electron may well be held like the one before it, but this method can't show how deeply. It isn't known whether the defect can turn negative.", "At a charge of +4, it has 6 O at 1.74 to 2.28 Å, where Sr had 12 O at 2.76 Å (of which 6 O are now 3.12 to 3.41 Å away), and lies 0.7 Å off the site, and one O atom has moved 1.8 Å towards the defect's site. At a charge of +2, with two unpaired electrons and 86% of the atoms' spin on one W, it has 6 O at 1.99 to 2.14 Å, where Sr had 12 O at 2.76 Å (of which 6 O are now 3.33 to 3.59 Å away), and lies 0.9 Å off the site. At a charge of +3 the defect has the localised electron. 73% of its orbital is on one W. The W's 6 bonds to O, of 1.74 to 2.28 Å, lengthen by between 0.01 and 0.09 Å.", "At a charge of +3 the defect can capture a hole from the valence-band top, which frees 2.58 eV. The atoms then move, by 1.7 amu^½ Å in mass-weighted distance, and give 0.81 eV to phonons, so the emission peaks at 1.76 eV. That relaxation includes its change of −0.11 eV from the first supercell to the larger one in r²SCAN, since that cell changed the two charges' energies unequally. Of the first supercell's 0.92 eV, 0.42 eV is the correction for the cell's size, mostly for the ions' polarisation beyond it. The motion and its forces are only those within the cell. By the forces that set off that motion, the phonons' mean energy is 68 meV, and so the Huang–Rhys factor is 12. That makes the band 0.56 eV wide at half its height in the cold, and 0.60 eV at 300 K. The two states' parabolas cross 0.96 eV up, which is the classical barrier to capture without light. Any error in HSE06's gap passes into these energies. Stiff modes rule the phonons' mean energy, so the Huang–Rhys factor is a lower bound. This isn't the light of a transition within W's own d or f shells, which wasn't calculated. The hole is taken from its band's edge, though by this method it first traps itself in this crystal, by perhaps 0.15 eV, which would lower the zero-phonon line by as much. In our tests of an earlier version of this method in GaN, emission peaks were 0.15 to 0.9 eV too low, or 4 to 26% of its gap.", "Where W has a partly filled d or f shell, its levels are less sure, since r²SCAN misplaces such a shell.", "Whether a charge more negative than +1 is stable isn't known, since that turns on an energy that this method can't give.", "These numbers aren't settled, and are only for information. With the Fermi level at the valence-band top, the formation energy came out at −0.04 eV or less at a charge of +1 and 3.29 eV or less at 0. A bound isn't a run's energy, but that of the next charge with a weakly bound carrier added. Counted from the valence-band top, the runs put the level (+3/+2) at 2.92 eV.", "O₂ is taken as no richer than at 1000 K and 1 bar, and all else is at 0 K. With the Fermi level less than 2.22 eV above the valence-band top its energy is below zero, so it would form until it had pushed the Fermi level back.", "The charge +3 is stable by only 0.17 eV, which is within this method's error, so it may not be stable at all. In such a compound of Ti, HSE06's gap may be too wide as well as too narrow, and the levels' depths err with it. The edges' error also passes into the formation energies of charged states, and of those with a shallow or localised carrier.", "The chemical potentials rest on energies at 0 K in r²SCAN, by our DFT code, of the elements, the host and any competing phases, each relaxed within its symmetry and searched for lower magnetic states in small cells. Those phases were picked from lists of known and predicted crystals by earlier calculations and learned potentials' estimates, so one may have been missed. Unmeasured cells that seem to be only the host with a little of the guest weren't counted."], "on HSE06": ["Our DFT code then relaxed the perfect cell and four of the defect's structures in HSE06, on the same lattice. The perfect cell's atoms hardly moved. The valence-band top is the perfect cell's highest level, moved by HSE06's step from its k-point to the true top, and the gap of 3.3 eV is HSE06's by our DFT code.", "At each structure's end our DFT code searched for a lower electronic state, with the net spin free. The atoms were held in that search, so it can miss a state that is lower only once they have moved. For the states that count it found none more than 0.03 eV lower.", "With r²SCAN, VASP also relaxed the states that are stable or nearly so in a larger supercell, of 130 atoms whose images lie 12.4 Å apart, and corrected them likewise. That changed their energies by −0.07 eV at +4, −0.19 eV at +3 and −0.19 eV at +2. HSE06 wasn't run in that cell, and its energies at those charges are given the same changes. A still larger cell might move a level by up to as much again, either way. Any other charge takes the change of the nearest one that was repeated without a trapped carrier. Where its own electron is spread and not trapped, that state takes the change of the one without it.", "As the Fermi level rises through the gap, the defect's charge seems to go from +4 to +2, then +1, then 0. (+4/+2) lies 2.83 eV above the valence-band top and 0.50 eV below the conduction-band bottom. It takes more than one electron at once, but there the charge +3 lies 0.01 eV higher, so near that a negative U isn't shown. (+2/+1) isn't settled: at a charge of +1, a further electron may well be held like the one before it, but this method can't show by how much. (+1/0) isn't settled: at a charge of +1, a further electron may well be held like the one before it, but this method can't show by how much. It isn't known whether the defect can turn negative.", "Counting from the valence-band top, the study from r²SCAN's energies, in the same gap, has (+4/+3) at 2.58 eV; (+3/+2) unsettled at 2.92 eV; (+2/+1) not settled; (+1/0) not settled. That study's energy at a charge of +3 isn't plain r²SCAN's, whose self-interaction tends to spread a carrier. The trapped electron's energy is taken from its orbital, as calculated in the same structure without that carrier. Not all of that study's levels are settled.", "At a charge of +4, it has 6 O at 1.72 to 2.26 Å, where Sr had 12 O at 2.76 Å (of which 6 O are now 3.14 to 3.44 Å away), and lies 0.8 Å off the site, and one O atom has moved 1.8 Å towards the defect's site. At a charge of +2, with two unpaired electrons and 76% of the atoms' spin on one W, it has 6 O at 1.97 to 2.13 Å, where Sr had 12 O at 2.76 Å (of which 6 O are now 3.33 to 3.62 Å away), and lies 0.9 Å off the site.", "The defect's own relaxation in HSE06 gained 0.09 eV at +4, 0.07 eV at +3 and 0.09 eV at +2. With self-interaction taken out, the study in r²SCAN traps an electron 0.75 eV from the conduction-band bottom, at a charge of +3. Methods can differ by half an eV or more on such a carrier, even on one structure.", "The following capture's numbers are only for information, and aren't settled, since one of its two states isn't counted as stable. At a charge of +2 the defect can capture a hole from the valence-band top, which frees 2.82 eV. The atoms then rearrange, by 10.9 amu^½ Å in mass-weighted distance, and give 1.03 eV to phonons, so the emission peaks at 1.79 eV. Of that relaxation, 0.63 eV is the correction for the cell's size, mostly for the ions' polarisation beyond it. The motion and its forces are only those within the cell. An atom moves by 1.5 Å or more, even to the nearest copy of the final structure. Any error in HSE06's gap passes into these energies. So this capture's relaxation probably includes a step from one well to another, which one pair of parabolas doesn't describe, and no phonon energy, Huang–Rhys factor, barrier or width is given. This capture is at the level (+3/+2), 2.82 eV above the valence-band top and 0.51 eV below the conduction-band bottom. That isn't among the levels above, since the state at a charge of +3 misses being stable by 0.01 eV where it comes nearest. In that state, with one unpaired electron and 71% of the atoms' spin on one W, it has 6 O at 1.73 to 2.26 Å, where Sr had 12 O at 2.76 Å (of which 6 O are now 3.08 to 3.40 Å away), and lies 0.7 Å off the site, and one O atom has moved 1.7 Å towards the defect's site.", "Where W has a partly filled d or f shell, its levels are less sure, since its starting structures and spins come from semilocal functionals, and a hybrid too can misplace such a shell.", "In such a compound of Ti, HSE06's gap may be too wide as well as too narrow, and the levels' depths err with it."], "on DD-RSH-CAM": ["Our DFT code then relaxed the perfect cell and four of the defect's structures in DD-RSH-CAM, on the same lattice. The perfect cell's atoms hardly moved. The valence-band top is the perfect cell's highest level, moved by DD-RSH-CAM's step from its k-point to the true top, and the gap of 4.3 eV is DD-RSH-CAM's by our DFT code. DD-RSH-CAM's share of exact exchange falls from 100% at short range to 18% at long range, which is the inverse of the crystal's electronic permittivity, and is half way between at 0.3 Å. Where a band edge is made of d levels whose shell isn't full, DD-RSH-CAM's gap can be far too wide: by 1 to 3 eV in the monoxides from MnO to NiO (Liu et al., 2020, J. Phys.: Condens. Matter 32, 015502). In our tests it is 0.7 eV too wide in TiO₂, whose shell is empty, and in LiCoO₂, whose cobalt has no moment, it is 6.5 eV where HSE06 gives 4.2.", "At each structure's end our DFT code searched for a lower electronic state, with the net spin free. The atoms were held in that search, so it can miss a state that is lower only once they have moved. For the states that count it found none more than 0.03 eV lower.", "With r²SCAN, VASP also relaxed the states that are stable or nearly so in a larger supercell, of 130 atoms whose images lie 12.4 Å apart, and corrected them likewise. That changed their energies by −0.07 eV at +4, −0.19 eV at +3 and −0.19 eV at +2. DD-RSH-CAM wasn't run in that cell, and its energies at those charges are given the same changes. A still larger cell might move a level by up to as much again, either way. Any other charge takes the change of the nearest one that was repeated without a trapped carrier. Where its own electron is spread and not trapped, that state takes the change of the one without it.", "As the Fermi level rises through the gap, the defect's charge seems to go from +4 to +2, then +1, then 0. (+4/+2) lies 3.20 eV above the valence-band top and 1.07 eV below the conduction-band bottom. It takes more than one electron at once, but there the charge +3 lies 0.06 eV higher, so near that a negative U isn't shown. (+2/+1) isn't settled: at a charge of +1, a further electron may well be held like the one before it, but this method can't show by how much. (+1/0) isn't settled: at a charge of +1, a further electron may well be held like the one before it, but this method can't show by how much. It isn't known whether the defect can turn negative.", "Counting from the valence-band top, the study from r²SCAN's energies, in HSE06's gap of 3.3 eV, has (+4/+3) at 2.58 eV; (+3/+2) unsettled at 2.92 eV; (+2/+1) not settled; (+1/0) not settled. That puts (+4/+3) 0.75 eV below HSE06's conduction-band bottom. That study's energy at a charge of +3 isn't plain r²SCAN's, whose self-interaction tends to spread a carrier. The trapped electron's energy is taken from its orbital, as calculated in the same structure without that carrier. Not all of that study's levels are settled.", "At a charge of +4, it has 6 O at 1.71 to 2.25 Å, where Sr had 12 O at 2.76 Å (of which 6 O are now 3.13 to 3.44 Å away), and lies 0.8 Å off the site, and one O atom has moved 1.8 Å towards the defect's site. At a charge of +2, with two unpaired electrons and 79% of the atoms' spin on one W, it has 6 O at 1.97 to 2.15 Å, where Sr had 12 O at 2.76 Å (of which 6 O are now 3.31 to 3.63 Å away), and lies 0.9 Å off the site.", "The defect's own relaxation in DD-RSH-CAM gained 0.18 eV at +4, 0.13 eV at +3 and 0.14 eV at +2. With self-interaction taken out, the study in r²SCAN traps an electron 0.75 eV from the conduction-band bottom, at a charge of +3. Methods can differ by half an eV or more on such a carrier, even on one structure.", "The following capture's numbers are only for information, and aren't settled, since one of its two states isn't counted as stable. At a charge of +2 the defect can capture a hole from the valence-band top, which frees 3.14 eV. The atoms then rearrange, by 10.9 amu^½ Å in mass-weighted distance, and give 1.16 eV to phonons, so the emission peaks at 1.98 eV. Of that relaxation, 0.70 eV is the correction for the cell's size, mostly for the ions' polarisation beyond it. The motion and its forces are only those within the cell. An atom moves by 1.5 Å or more, even to the nearest copy of the final structure. Any error in DD-RSH-CAM's gap passes into these energies. So this capture's relaxation probably includes a step from one well to another, which one pair of parabolas doesn't describe, and no phonon energy, Huang–Rhys factor, barrier or width is given. This capture is at the level (+3/+2), 3.14 eV above the valence-band top and 1.13 eV below the conduction-band bottom. That isn't among the levels above, since the state at a charge of +3 misses being stable by 0.06 eV where it comes nearest. In that state, with one unpaired electron and 73% of the atoms' spin on one W, it has 6 O at 1.72 to 2.25 Å, where Sr had 12 O at 2.76 Å (of which 6 O are now 3.08 to 3.41 Å away), and lies 0.7 Å off the site, and one O atom has moved 1.7 Å towards the defect's site.", "Where W has a partly filled d or f shell, its levels are less sure, since its starting structures and spins come from semilocal functionals, and a hybrid too can misplace such a shell."]}, "run_times": ["HSE06 single point, with a search for lower states, in our DFT code, 2 runs (60 atoms): 207 to 400 s each on 8 vCPUs (AMD EPYC, Intel Xeon).", "HSE06 relaxation, with a search for lower states, in our DFT code, 6 runs (60 atoms): 83 to 1,802 s each on 8 vCPUs (AMD EPYC, Intel Xeon).", "HSE06 band edges of the host in our DFT code (5 atoms): 6 s on 16 vCPUs (AMD EPYC).", "DD-RSH-CAM single point, with a search for lower states, in our DFT code, 2 runs (60 atoms): 386 to 507 s each on 8 vCPUs (AMD EPYC, Intel Xeon).", "DD-RSH-CAM relaxation, with a search for lower states, in our DFT code, 6 runs (60 atoms): 120 to 3,444 s each on 8 vCPUs (AMD EPYC, Intel Xeon).", "DD-RSH-CAM band edges of the host in our DFT code (5 atoms): 7 s on 16 vCPUs (AMD EPYC).", "HSE06 single point of a reference in our DFT code, 2 runs (1 atoms): 17 to 19 s each on 8 vCPUs (AMD EPYC).", "r²SCAN single point, with a search for lower states, in our DFT code, 4 runs (60 atoms): 43 to 103 s each on 8 vCPUs (AMD EPYC, Intel Xeon).", "r²SCAN single point of a reference in our DFT code, 2 runs (1 atoms): 3 to 4 s each on 8 vCPUs (AMD EPYC)."]}